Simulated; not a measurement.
{"formula": "Hf2Ti4C3P3", "space_group": "C2/c", "property": "orbital make-up of the electronic states", "method": {"name": "r²SCAN, with Löwdin's projections of the states", "program": "our DFT code", "known_error": "In our tests on 61 crystals, our DFT code and VASP agreed within 0.05 eV on a centre and 1 point on a share nine times in ten, but another choice of orbitals often changes a share by 10 to 60% of itself, and typically moves a centre by 0.1 eV, or by 0.3 for an early metal's d and 0.7 for a metal's p."}, "notes": ["Our DFT code projects the states on free atoms' orbitals, made orthogonal by Löwdin's method, and our own script averages over energy, so counts and shares are approximate.", "A shell's centre is the mean energy of the middle 80% of its filled states, over all its element's atoms, and its marks are the means around their 10% and 90% points. Its count includes its share of the bonds, so a formally empty shell has one too.", "Energies are from the Fermi level, and states are counted down to −17 eV. A shell may have gaps between its marks, so its centre is a mean and needn't be a level. Weight in a distant band can pull a mark far out, and the centre too.", "Densities of states are of both spins, and are converged to about 5%, except beside narrow peaks and in dips. Those at the Fermi level are averaged over about 0.1 eV, so beside a steep edge they take in its tail.", "The rest of the states lies in shells that aren't named, such as most elements' outer s, or in no orbital, as between the atoms. Most metals' empty p shells aren't projected on, so their neighbours' counts and shares take in part of that weight.", "These states are calculated without spin–orbit coupling, which would split Hf 5d."], "values": {"filled_shells": {"Hf 5d": {"electrons_per_atom": 3.0, "centre_eV": null, "lower_mark_eV": null, "upper_mark_eV": -0.7}, "Ti 3d": {"electrons_per_atom": 2.8, "centre_eV": -2.69, "lower_mark_eV": null, "upper_mark_eV": -0.4}, "C 2p": {"electrons_per_atom": 3.4, "centre_eV": -3.27, "lower_mark_eV": -5.0, "upper_mark_eV": -2.2}, "P 3p": {"electrons_per_atom": 3.8, "centre_eV": -3.36, "lower_mark_eV": -5.5, "upper_mark_eV": -1.1}}, "states_at_the_fermi_level_per_eV_per_atom": 0.55, "mean_states_per_eV_per_atom_in_ranges_from_the_fermi_level": {"−1.5 to 0 eV": 0.34, "−0.3 to 0 eV": 0.46, "0 to 0.3 eV": 0.49, "0 to 1.5 eV": 0.36}, "shares_at_the_fermi_level_percent": {"Ti 3d": 62, "Hf 5d": 19, "P 3p": 10, "C 2p": 4, "the rest": 4}, "states_at_the_fermi_level_per_eV_per_atom_of_its_element": {"Hf 5d": 0.62, "Ti 3d": 1.02, "C 2p": 0.097, "P 3p": 0.22}}, "structure": {"cell": {"a": 9.834, "b": 5.674, "c": 12.062, "beta": 105.74}, "sites": [["Hf", "8f", 0.048, 0.0835, 0.8934], ["Ti", "8f", 0.1172, 0.4179, 0.1009], ["Ti", "8f", 0.2158, 0.4163, 0.3991], ["C", "4c", 0.25, 0.25, 0], ["C", "8f", 0.0854, 0.2562, 0.5], ["P", "4e", 0, 0.566, 0.25], ["P", "8f", 0.1755, 0.0922, 0.2504]], "relaxed_in": "r²SCAN", "starting_structure": "a calculated one from the Open Quantum Materials Database"}, "ground_state": {"method": "r²SCAN", "program": "our DFT code", "energy_above_hull_meV_per_atom": 50, "magnetic_order": "none"}, "notes_on_the_results": {"notes": ["Part of Hf 5d lies far down, among the s bands, which pull its lower mark down to −10.3 eV, and can pull its centre too, which comes out at −3.81 eV, so neither is given as a value.", "Part of Ti 3d lies far down, among the s bands, which pull its lower mark down to −7.2 eV, so that isn't given as a value.", "Within 1.5 eV of the Fermi level the density of states, per eV and atom and averaged over about 0.1 eV, is highest (0.56) at +0.05 eV. It stays above half of that from −0.83 to +0.42 eV. Within 1.5 eV of the Fermi level it is lowest (0.20) at +0.60 eV."]}, "run_times": {"this_property": ["Our DFT code, r²SCAN single point with density of states (24 atoms, 192 k-points, 1,176-point k-mesh for the density of states): 2.4 min on 16 vCPUs (Intel Xeon)."]}}